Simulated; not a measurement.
{"formula": "ZrSiO4", "space_group": "I4_1/amd", "property": "the elastic constants, and the bulk, shear and Young's moduli", "method": {"name": "small strains, starting from the crystal as relaxed in r²SCAN", "program": "our DFT code", "run_in": "r²SCAN", "as_run": ["Our DFT code strained the relaxed crystal, in r²SCAN."], "in_general": "The cell is strained slightly along each independent direction, its atoms are relaxed, and the elastic constants are read from the stresses, in the ground state's own method and magnetic order. The moduli are Hill's means for a dense polycrystal at 0 K. They say how a perfect crystal gives at first, and nothing of when it yields or breaks. Our DFT code, VASP or ABINIT gives the forces and stresses, and our own scripts fit the constants to them. Outside our DFT code they also relax the atoms, and they correct VASP's stress for its cutoff."}, "notes": ["Our DFT code strained the relaxed crystal, in r²SCAN."], "values": {"bulk_modulus_in_GPa": 226, "shear_modulus_in_GPa": 106, "Young's_modulus_in_GPa": 276}, "structure": {"origin_choice": 2, "cell": {"a": 6.624, "c": 5.988}, "sites": [["Zr", "4a", 0, 0.75, 0.125], ["Si", "4b", 0, 0.25, 0.375], ["O", "16h", 0, 0.066, 0.1959]], "relaxed_in": "r²SCAN", "starting_structure": "a measured one from the Crystallography Open Database"}, "notes_on_the_results": {"notes": ["Elastic constants in GPa (atoms relaxed under strains of about 1%, x along a and y in the plane of a and b): C₁₁ = 417, C₁₂ = 66.3, C₁₃ = 154, C₃₃ = 480, C₄₄ = 110, C₆₆ = 49.0.", "A polycrystal, by Hill's mean: bulk modulus 226 GPa, shear modulus 106 GPa, Young's modulus 276 GPa, Poisson's ratio 0.30."]}, "run_times": {"this_calculation": ["Our DFT code, r²SCAN relaxation in a fixed cell for the elastic constants, 2 runs (12 atoms, 144 k-points): 14 s (6 steps) and 16 s (7 steps) on 16 vCPUs (Intel Xeon).", "Our DFT code, r²SCAN relaxation in a fixed cell for the elastic constants, 2 runs (12 atoms, 144 k-points, 4 steps): 27 to 28 s each on 4 vCPUs (Intel Xeon).", "Together these used 12 vCPU-minutes."]}}